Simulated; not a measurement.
{"title": "Selective deposition: a molecule's loss from a full layer of Et₂S [diethyl sulfide] on bare Cu(111), by H₂ [hydrogen]", "notation": "A star marks what is bound to the surface. Where an atom or a bond is called the face's, it may be the layer's.", "scope": "Only a few sorts of loss were searched, and “the by-product” is whatever leaves the layer. The co-reactant has to react within the layer. Any that splits elsewhere on the metal and diffuses in is left out. No other isomer of what leaves was searched.", "series": [{"series": "Selective deposition: a molecule's loss from a layer of Et₂S [diethyl sulfide] on each surface, by H₂ [hydrogen]", "what_changes": "the surface"}, {"series": "Selective deposition: a molecule's loss from a layer of each inhibitor on bare Cu(111), by H₂ [hydrogen]", "what_changes": "the inhibitor"}, {"series": "Selective deposition: a molecule's loss from a layer of Et₂S [diethyl sulfide] on bare Cu(111), by each co-reactant", "what_changes": "the co-reactant"}], "method": {"slab": "The slab was cut from the bulk crystal, with 4 atomic layers. The lowest 2 are held at the bulk's places. Its pattern was then repeated in a wider cell. It carries a layer of C₄H₉S from Et₂S, held by S–Cu and C–Cu bonds (Et₂S → C₄H₉S* + ½ H₂), with 4 in the cell, or 2.7 per nm². Learned potentials proposed that packing, and it's full by our own criterion. For each sort of loss up to three molecules were tried, from the half that the potential finds better held (or the nearest pairs, for a disulfide), and the easiest is given. A weaker one may go sooner, and the last ones later. For this record DFT relaxed all but the 54 held atoms of the slab's 164 (Cu₁₀₈C₁₆H₃₆S₄), in a periodic cell of 13.08 by 13.08 Å at 120° (1.48 nm²) that is 27.5 Å high.", "dft": "Plane-wave PAW DFT, with a cutoff of 510 eV (around which the plane waves fade out), a 2×2 mesh of k-points shifted from Γ by 0.5 and 0.5 of a step, Gaussian smearing of 0.2 eV and a dipole correction. Each gas is one molecule in a box, at the same cutoff. Structures were converged on r²SCAN+rVV10's own forces, to 0.03 eV/Å unless a doubt says otherwise, by our optimiser, in which a learned potential only chooses the next point. Each energy is then a single point with a search for lower electronic states, magnetic ones included. The values in optB88-vdW, rev-vdW-DF2 and RPBE are such single points on r²SCAN+rVV10's structures, and not those methods' own minima or saddles. RPBE has no dispersion term, so can put a state that dispersion binds, as it does a large adsorbed molecule, far too high.", "search_for_poses": "The bound state is the lowest unreacted one that the searches for reactions met, so only places near the reacting sites were tried.", "search_for_reactions": "The sorts of reaction were chosen by rule, from the molecule's groups and the face's sites. Each was searched with the potential PET-MAD (PET-MAD-S 1.6, learned from r²SCAN without spin), with D3(BJ) added, from many docked starts at a few sites of each kind, by climbing from half-made bonds and by driving them. DFT followed the likeliest paths of the likeliest sorts, going by their tops and by how firmly their products are held. A product is its own path's, and a lower one may lie at another site. A saddle has a negative curvature in DFT, and was followed down on both sides. No barrier was searched for between the gas, the bound state and a path's own start. A lower path, or another reaction altogether, may exist.", "warnings": "The optimiser's points go through the program's interface for dynamics, which can warn of a trajectory's energy whenever the search jumps to an unrelated structure. A real change of electronic state at a given structure shows against its single point, and is then listed as a doubt.", "states": "All of these are r²SCAN+rVV10's, unless a key names another method. An atom's number is its place in the cell, and a bonded neighbour is any atom within about 1.3 times the sum of the covalent radii, which at a saddle can be a mere contact. Energies count from the surface before the step, with any arriving gas far away. An imaginary wavenumber is from DFT's curvature along a direction that the optimiser's model gave, so its size is a lower limit. Where a molecule has no bound empty level, its LUMO is a state of its box. The dipole is the whole cell's, and is positive where its positive end is on top. Lists of vibrations hold the other atoms still, and so can give a smaller imaginary one. Positions are those of the molecule and the atoms that hold it, with the vacuum along +z."}, "known_errors": ["This method's transition states missed our check against measurements: r²SCAN+rVV10 put 18 of 19, mostly of small molecules on silicon and metals, lower against the gas than experiments do, and was off by 0.38 eV on average (76% of their mean size, or 3.7 decades in a rate at 250 °C), and rev-vdW-DF2 by 0.30 eV (59%). A second check judged r²SCAN+rVV10's mean errors by pass marks that we fixed beforehand. Its measurements are mostly of small molecules, and its desorptions mostly of weakly bound ones, near 200 K. The 55 free-energy barriers to desorption from metals were 22% off, mostly too high, which passes, but is no better than guessing one value for all (rev-vdW-DF2 was 30% off, mostly too low, and misses). Without Au and Ag r²SCAN+rVV10's error is 32%, which would miss. The 31 on bare oxides and graphite were 18% off, which passes (rev-vdW-DF2 was 29% off, and misses). The 20 prefactors of desorption were 1.5 decades off, mostly too high, which only just passes, but is no better than guessing one value for all. The 16 free-energy barriers to a first reaction on metals were 26% off, mostly too low, which misses (rev-vdW-DF2 was 26% off, mostly too low, and misses). The 14 free-energy barriers to a layer's decomposition on metals were 51% off, mostly too high, which misses, and is no better than guessing one value for all (rev-vdW-DF2 was 50% off, and misses). The worst was four times too high, in a perfect layer that left its fragments no free site, and 3 more layers gave no value. The 10 chances that a precursor reacts at a collision were 4.2 decades off, too high in 8, which misses, and is no better than guessing one value for all (rev-vdW-DF2 was 4.0 decades off, too high in 8, and misses). About half of those references are our estimates from the dose that saturates a face, whereas the calculation is for its best site. The 12 chances that H₂ or CH₄ reacts at a collision with a metal were 1.6 decades off, too high in 12, which passes (rev-vdW-DF2 was 1.0 decades off, too high in 10, and passes). The 43 full layers' densities were 27% off, which misses. On metals the outcome was right for 42 of 43 molecules that react on heating, and 18 of 27 that leave whole, which misses. Another 5 of its slowest cases hadn't ended. No rate was checked for a precursor of Mo, Ru or Hf, on a native oxide, or for any precursor on a layer.", "Outside the rates, energies are electronic ones, extrapolated to no smearing, with no zero-point, thermal or entropy terms and no spin–orbit coupling. They hold for this slab and coverage, and the slab's size wasn't varied for this case.", "The layer is one small, perfect patch, and its neighbours' rearranging adds noise to every energy. A molecule beside a gap, a step or an earlier loss may go much sooner. One that has made further bonds to the face or to its neighbours, which this layer leaves out, may go much later.", "These are calculated steps on ideal slabs, and no forecast of whether or where a film grows, even where the methods agree. A rule that we built on such steps called 22 of 50 published cases of selective deposition rightly (44%), where always saying “no selectivity” gets 25."], "reactions": [{"sort": "the group's replacement by the co-reactant", "equation": "C₄H₉S* + H₂ → Et₂S + H*", "reacting_bonds": {"where_the_path's_search_began": "at a Cu atom bonded to nine Cu, for the second molecule that was tried", "bonds_to_form": ["H166–C124"], "bonds_to_break": ["H165–H166"], "pairs_that_the_search_drew_together": ["H165–Cu101"], "bonds_free_to_break_or_stay": ["C124–Cu96", "S125–Cu95", "S125–Cu96", "S125–Cu100"]}, "outcome": "Two saddles were found on the path.", "doubts": ["Some of these results are doubtful; see the notes after them."], "values": [{"quantity": "energy of the highest saddle, from the reactants apart", "eV": {"r²SCAN+rVV10": 0.47, "optB88-vdW": 0.75, "rev-vdW-DF2": 0.64, "RPBE": 0.92}, "agreement": "The slab's 3 methods with dispersion agree on the sign, and span 0.28 eV, or 60% of r²SCAN+rVV10's value. RPBE, without dispersion, has the same sign as r²SCAN+rVV10."}, {"quantity": "largest rise to a saddle on the path itself, between the two states that give it in r²SCAN+rVV10", "definition": "The energy of saddle 2 less that of intermediate 1. It's the path's largest rise from a minimum to a later saddle.", "eV": {"r²SCAN+rVV10": 0.78, "optB88-vdW": 0.72, "rev-vdW-DF2": 0.69, "RPBE": 0.7}, "agreement": "The slab's 3 methods with dispersion span 0.09 eV, or 12% of r²SCAN+rVV10's value."}, {"quantity": "reaction energy with all the products on the surface, from the reactants apart", "eV": {"r²SCAN+rVV10": -0.98, "optB88-vdW": -0.87, "rev-vdW-DF2": -0.88, "RPBE": -0.79}, "agreement": "The slab's 3 methods with dispersion agree on the sign, and span 0.11 eV, or 11% of r²SCAN+rVV10's value. RPBE, without dispersion, has the same sign as r²SCAN+rVV10."}, {"quantity": "reaction energy with the by-product in the gas, from the reactants apart", "eV": {"r²SCAN+rVV10": -0.13, "optB88-vdW": 0.03, "rev-vdW-DF2": -0.16, "RPBE": -1.73}, "agreement": "The slab's 3 methods with dispersion lie on both sides of zero, and span 0.19 eV, or 146% of r²SCAN+rVV10's value. RPBE, without dispersion, has the same sign as r²SCAN+rVV10."}, {"quantity": "desorption energy of the by-product, which includes the surface's relaxation afterwards, with no barrier searched for", "eV": {"r²SCAN+rVV10": 0.85, "optB88-vdW": 0.9, "rev-vdW-DF2": 0.72, "RPBE": -0.94}, "agreement": "The slab's 3 methods with dispersion agree on the sign, and span 0.18 eV, or 21% of r²SCAN+rVV10's value. RPBE, without dispersion, has the opposite sign to r²SCAN+rVV10."}], "notes": ["Where two minima follow each other on the path, the saddle between them wasn't located. They can differ in conformation or in bonding."], "states": [{"state": "the path's start", "is": "a minimum", "energy_eV": 0.05, "lengths_Å": {"H166–C124": 3.36, "H165–H166": 0.75, "H165–Cu101": 2.98, "C124–Cu96": 2.03, "S125–Cu95": 2.28, "S125–Cu96": 2.7, "S125–Cu100": 2.33}, "bonded_neighbours_Å": {"Cu95": "S125 2.28, 9 Cu at 2.47 to 2.68", "Cu96": "C124 2.03, 9 Cu at 2.44 to 2.68, S125 2.70", "Cu100": "S125 2.33, 9 Cu at 2.47 to 2.68", "Cu101": "9 Cu at 2.45 to 2.58", "C124": "H131 1.09, C123 1.51, S125 1.78, Cu96 2.03", "S125": "C124 1.78, C126 1.84, Cu95 2.28, Cu100 2.33, Cu96 2.70", "H165": "H166 0.75", "H166": "H165 0.75"}, "bader_charges_e": {"Cu95": 0.09, "Cu96": 0.13, "Cu100": 0.09, "Cu101": 0.01, "C124": -0.27, "S125": -0.12, "H165": -0.01, "H166": -0.02, "sum over the atoms from the gas": -0.02}, "work_function_eV": 3.1, "dipole_e_Å": 1.52}, {"state": "saddle 1", "is": "a saddle", "energy_eV": 0.47, "lengths_Å": {"H166–C124": 3.71, "H165–H166": 0.97, "H165–Cu101": 1.89, "C124–Cu96": 2.03, "S125–Cu95": 2.33, "S125–Cu96": 2.72, "S125–Cu100": 2.32}, "angles_deg": {"H165–H166–C124": 43, "Cu96–C124–H166": 82}, "imaginary_wavenumber_per_cm": 577, "bonded_neighbours_Å": {"Cu95": "S125 2.33, 9 Cu at 2.46 to 2.69", "Cu96": "C124 2.03, 9 Cu at 2.45 to 2.69, S125 2.72", "Cu100": "S125 2.32, 9 Cu at 2.48 to 2.68", "Cu101": "9 Cu at 2.45 to 2.60", "C124": "H131 1.10, C123 1.51, S125 1.78, Cu96 2.03", "S125": "C124 1.78, C126 1.85, Cu100 2.32, Cu95 2.33, Cu96 2.72", "H165": "H166 0.97, Cu104 1.73", "H166": "H165 0.97, Cu104 1.74"}, "bader_charges_e": {"Cu95": 0.09, "Cu96": 0.13, "Cu100": 0.11, "Cu101": 0.1, "C124": -0.27, "S125": -0.12, "H165": -0.1, "H166": -0.08}, "work_function_eV": 3.09, "dipole_e_Å": 1.54, "other_bonds_since_the_reactants": "Cu104–H165 and Cu104–H166 formed"}, {"state": "intermediate 1", "is": "a minimum", "energy_eV": -0.54, "lengths_Å": {"H166–C124": 5.3, "H165–H166": 2.57, "H165–Cu101": 1.72, "C124–Cu96": 2.02, "S125–Cu95": 2.31, "S125–Cu96": 2.74, "S125–Cu100": 2.36}, "bonded_neighbours_Å": {"Cu95": "S125 2.31, 9 Cu at 2.47 to 2.67", "Cu96": "C124 2.02, 9 Cu at 2.45 to 2.69", "Cu100": "H165 1.73, S125 2.36, 9 Cu at 2.50 to 2.69", "Cu101": "H165 1.72, 9 Cu at 2.46 to 2.59", "C124": "H131 1.09, C123 1.51, S125 1.78, Cu96 2.02", "S125": "C124 1.78, C126 1.85, Cu95 2.31, Cu100 2.36", "H165": "Cu104 1.68, Cu101 1.72, Cu100 1.73", "H166": "Cu85 1.69, Cu105 1.70, Cu104 1.77"}, "bader_charges_e": {"Cu95": 0.09, "Cu96": 0.13, "Cu100": 0.19, "Cu101": 0.12, "C124": -0.27, "S125": -0.11, "H165": -0.31, "H166": -0.3}, "work_function_eV": 3.14, "dipole_e_Å": 1.49, "other_bonds_since_the_reactants": "Cu85–H166, Cu100–H165, Cu104–H165, Cu104–H166 and Cu105–H166 formed"}, {"state": "intermediate 2", "is": "a minimum", "energy_eV": -0.17, "lengths_Å": {"H166–C124": 2.46, "H165–H166": 2.61, "H165–Cu101": 1.72, "C124–Cu96": 2.05, "S125–Cu95": 2.31, "S125–Cu96": 2.81, "S125–Cu100": 2.37}, "other_bonds_since_the_reactants": "Cu96–H166, Cu97–H166, Cu100–H165, Cu101–H166 and Cu104–H165 formed"}, {"state": "saddle 2", "is": "a saddle", "energy_eV": 0.24, "lengths_Å": {"H166–C124": 1.66, "H165–H166": 2.68, "H165–Cu101": 1.71, "C124–Cu96": 2.22, "S125–Cu95": 2.35, "S125–Cu96": 2.74, "S125–Cu100": 2.37}, "angles_deg": {"H165–H166–C124": 84, "Cu96–C124–H166": 46}, "imaginary_wavenumber_per_cm": 987, "bonded_neighbours_Å": {"Cu95": "S125 2.35, 9 Cu at 2.48 to 2.60", "Cu96": "H166 1.61, C124 2.22, 9 Cu at 2.48 to 2.67", "Cu100": "H165 1.79, S125 2.37, 9 Cu at 2.49 to 2.67", "Cu101": "H165 1.71, 9 Cu at 2.49 to 2.57", "C124": "H131 1.09, C123 1.51, S125 1.78, Cu96 2.22", "S125": "C124 1.78, C126 1.85, Cu95 2.35, Cu100 2.37", "H165": "Cu104 1.67, Cu101 1.71, Cu100 1.79", "H166": "Cu96 1.61, Cu97 1.85"}, "bader_charges_e": {"Cu95": 0.07, "Cu96": 0.16, "Cu100": 0.18, "Cu101": 0.14, "C124": -0.24, "S125": -0.07, "H165": -0.31, "H166": -0.1}, "work_function_eV": 3.02, "dipole_e_Å": 1.59, "other_bonds_since_the_reactants": "Cu97–H166 and Cu104–H165 formed"}, {"state": "the path's end", "is": "a minimum", "energy_eV": -0.98, "lengths_Å": {"H166–C124": 1.1, "H165–H166": 2.97, "H165–Cu101": 1.7, "C124–Cu96": 3.09, "S125–Cu95": 2.44, "S125–Cu96": 3.03, "S125–Cu100": 2.41}, "bonded_neighbours_Å": {"Cu95": "S125 2.44, 9 Cu at 2.49 to 2.57", "Cu96": "9 Cu at 2.44 to 2.59", "Cu100": "H165 1.78, S125 2.41, 9 Cu at 2.51 to 2.69", "Cu101": "H165 1.70, 9 Cu at 2.48 to 2.56", "C124": "H131 1.09, H166 1.10, C123 1.51, S125 1.83", "S125": "C124 1.83, C126 1.83, Cu100 2.41, Cu95 2.44", "H165": "Cu104 1.69, Cu101 1.70, Cu100 1.78", "H166": "C124 1.10"}, "bader_charges_e": {"Cu95": 0.07, "Cu96": -0.02, "Cu100": 0.18, "Cu101": 0.08, "C124": -0.06, "S125": -0.1, "H165": -0.31, "H166": 0.04}, "work_function_eV": 2.98, "dipole_e_Å": 1.63, "other_bonds_since_the_reactants": "Cu100–H165 and Cu104–H165 formed"}, {"state": "the surface after the step", "is": "a minimum", "lengths_Å": {"H165–Cu101": 1.72}, "bonded_neighbours_Å": {"Cu95": "9 Cu at 2.47 to 2.51", "Cu96": "9 Cu at 2.45 to 2.52", "Cu100": "H165 1.74, 9 Cu at 2.48 to 2.58", "Cu101": "H165 1.72, 9 Cu at 2.47 to 2.58", "H165": "Cu101 1.72, Cu104 1.73, Cu100 1.74"}, "bader_charges_e": {"Cu95": -0.05, "Cu96": -0.04, "Cu100": 0.07, "Cu101": 0.09, "H165": -0.31}, "work_function_eV": 3.3, "dipole_e_Å": 1.35, "other_bonds_since_the_reactants": "Cu87–S153, Cu100–H165 and Cu104–H165 formed"}, {"state": "the leaving gas", "is": "a molecule of C₄H₁₀S", "lengths_Å": {"H166–C124": 1.09}, "bonded_neighbours_Å": {"C124": "H166 1.09, H131 1.09, C123 1.52, S125 1.81", "S125": "C124 1.81, C126 1.81", "H166": "C124 1.09"}, "bader_charges_e": {"C124": -0.03, "S125": -0.04, "H166": 0.0}, "homo_lumo_gap_eV": {"r²SCAN+rVV10": 5.06}}], "vibrations_at_its_top": {"method": "r²SCAN+rVV10, harmonic, with imaginary wavenumbers written as negative", "moving_atoms": "C4H11CuS", "zero_point_energy_less_the_reactants_eV": -0.01, "wavenumbers_per_cm": [3093, 3084, 3080, 3070, 3050, 3017, 3009, 3006, 2946, 1680, 1486, 1473, 1470, 1458, 1447, 1387, 1375, 1287, 1258, 1244, 1141, 1060, 1059, 1049, 1021, 992, 967, 898, 754, 698, 645, 574, 449, 399, 358, 341, 310, 264, 257, 218, 182, 171, 162, 146, 140, 122, 106, 97, 83, 42, -579]}, "positions_Å": {"saddle 1": "Cu95 -3.72 8.80 12.19; Cu96 -1.40 10.16 12.24; Cu100 -1.52 7.48 12.23; Cu101 0.71 8.80 12.08; Cu104 0.71 6.29 12.16; C123 -1.87 10.99 15.15; C124 -1.35 9.88 14.26; S125 -2.44 8.48 14.11; C126 -2.54 7.54 15.69; C127 -1.22 6.91 16.06; H128 -1.18 11.84 15.11; H129 -1.95 10.68 16.20; H130 -2.84 11.35 14.81; H131 -0.37 9.52 14.58; H132 -3.32 6.80 15.51; H133 -2.90 8.24 16.45; H134 -0.89 6.23 15.27; H135 -0.44 7.66 16.21; H136 -1.31 6.33 16.99; H165 0.32 7.47 13.36; H166 1.29 7.45 13.31", "the surface after the step": "Cu95 -3.63 8.79 12.12; Cu96 -1.47 10.07 12.13; Cu100 -1.46 7.55 12.19; Cu101 0.68 8.80 12.15; Cu104 0.70 6.33 12.15; H165 -0.01 7.57 13.14"}, "notes_on_the_results": {"doubts": ["By the surface after the step, Cu87–S153 formed too. The energies include that."]}}], "rates": {"about": "Rates are by transition-state theory, from each named method's energies on r²SCAN+rVV10's structures, with a value for each temperature. The spread is the range of the methods' logarithms. rev-vdW-DF2 and optB88-vdW are close kin, so their agreement shows little. Gases are ideal, with their translation, rigid rotation, symmetry number and spin. Calculated vibrations are r²SCAN+rVV10's harmonic ones, of the whole molecule and of the surface's light atoms that it engages. A small imaginary one counts as real, and any under 50 cm⁻¹ is raised to that. Every site is taken to cover 0.2 nm², to match the calculated one, to ignore its neighbours and to trap each molecule that strikes it while it's empty. Desorption follows from that by detailed balance. “At once” marks a constant over kT/h, about 10¹³ s⁻¹, where this theory fails and no spread is given. A reaction's rate is how fast an unreacted site is converted for good, if that were its only reaction. A layer's group that leaves as a molecule counts as lost only once it's in the gas. The rate includes the wait for a molecule, so it can't exceed the collisions, and methods that all reach that limit may still differ on the barrier. Tunnelling, other conformers and a weakly bound molecule's free gliding are left out, so the spread isn't the whole error. These are single steps on an ideal face, and not rates of growth.", "celsius": [150, 250, 350, 450], "gas_pressure_Pa": 10, "log10_collisions_with_a_site_per_second": [5.3, 5.2, 5.2, 5.1], "reactions": [{"equation": "C₄H₉S* + H₂ → Et₂S + H*", "vibrations": "calculated", "log10_reverse_rate_constant_per_second": {"r²SCAN+rVV10": [-1.7, 1.2, 3.1, 4.6], "rev-vdW-DF2": [-2.5, 0.5, 2.6, 4.1], "optB88-vdW": [-3.7, -0.5, 1.8, 3.4], "spread": [2.0, 1.7, 1.3, 1.2]}, "desorption_of_its_by_product": {"log10_prefactor_per_second_at_250_C": 17.6, "arrhenius_activation_energy_eV_at_250_C": {"r²SCAN+rVV10": 0.76, "rev-vdW-DF2": 0.62, "optB88-vdW": 0.81}, "log10_rate_constant_per_second": {"r²SCAN+rVV10": [8.6, 10.3, 11.5, 12.3], "rev-vdW-DF2": [10.2, 11.6, 12.6, "at once"], "optB88-vdW": [8.0, 9.9, 11.1, 12.0], "spread": [2.2, 1.7, 1.5, null]}}, "log10_chance_that_a_colliding_molecule_reacts_before_it_leaves": {"r²SCAN+rVV10": [-7.1, -6.2, -5.5, -4.9], "rev-vdW-DF2": [-9.2, -7.8, -6.8, -6.1], "optB88-vdW": [-10.5, -8.8, -7.7, -6.9], "spread": [3.4, 2.6, 2.2, 2.0]}, "log10_rate_per_site_per_second": {"r²SCAN+rVV10": [-1.9, -0.9, -0.3, 0.2], "rev-vdW-DF2": [-3.9, -2.6, -1.7, -1.0], "optB88-vdW": [-5.2, -3.6, -2.5, -1.7], "spread": [3.3, 2.7, 2.2, 1.9]}}]}, "notes_on_the_results": {"doubts": ["No bound state of the whole molecule was found."]}, "run_times": ["r²SCAN+rVV10 relaxation, with the learned potential PET-MAD choosing the steps, 6 runs (151 to 166 atoms): 166 to 923 s each on 16 vCPUs (AMD EPYC, Intel Xeon).", "r²SCAN+rVV10 single point, with a search for lower electronic states, 12 runs (151 to 166 atoms): 745 to 3,338 s each on 16 vCPUs (AMD EPYC, Intel Xeon).", "r²SCAN+rVV10 relaxation of a molecule in the DFT code, with the learned potential PET-MAD choosing the steps, 2 runs (2 to 15 atoms): 15 to 80 s each on 8 vCPUs (AMD EPYC, Intel Xeon).", "r²SCAN+rVV10 single point of a molecule in the DFT code, with a search for lower electronic states, 2 runs (2 to 15 atoms): 15 to 90 s each on 8 vCPUs (AMD EPYC, Intel Xeon).", "search for the step's paths with the learned potential PET-MAD and D3(BJ) (166 atoms): 7,667 s on 32 vCPUs (AMD EPYC).", "r²SCAN+rVV10 search for saddles and their ends in the DFT code, with the learned potential PET-MAD choosing the steps (166 atoms): 5,173 s on 16 vCPUs (Intel Xeon).", "anneals by molecular dynamics, and relaxations with a learned potential, and not DFT (151 atoms): 59 s on one shared H100.", "rev-vdW-DF2 single point of a molecule in the DFT code, with a search for lower electronic states, 2 runs (2 to 15 atoms): 9 to 83 s each on 8 vCPUs (AMD EPYC, Intel Xeon).", "optB88-vdW single point of a molecule in the DFT code, with a search for lower electronic states, 2 runs (2 to 15 atoms): 10 to 84 s each on 8 vCPUs (AMD EPYC, Intel Xeon).", "RPBE single point of a molecule in the DFT code, with a search for lower electronic states, 2 runs (2 to 15 atoms): 5 to 54 s each on 8 vCPUs (AMD EPYC, Intel Xeon).", "rev-vdW-DF2 single point, with a search for lower electronic states (164 atoms): 1,685 s on 16 vCPUs (Intel Xeon).", "optB88-vdW single point, with a search for lower electronic states (164 atoms): 1,594 s on 16 vCPUs (Intel Xeon).", "RPBE single point, with a search for lower electronic states (164 atoms): 779 s on 16 vCPUs (Intel Xeon).", "rev-vdW-DF2 single points on 6 structures in the DFT code, with a search for lower electronic states (166 atoms): 3,499 s on 16 vCPUs (AMD EPYC).", "optB88-vdW single points on 6 structures in the DFT code, with a search for lower electronic states (166 atoms): 3,336 s on 16 vCPUs (AMD EPYC).", "RPBE single points on 6 structures in the DFT code, with a search for lower electronic states (166 atoms): 3,693 s on 16 vCPUs (AMD EPYC).", "r²SCAN+rVV10 force constants by finite differences in the DFT code, 8 runs (151 to 166 atoms): 584 to 7,886 s each on 16 vCPUs (AMD EPYC, Intel Xeon).", "r²SCAN+rVV10 force constants by finite differences in the DFT code, 2 runs (2 to 15 atoms): 29 to 514 s each on 8 vCPUs (AMD EPYC)."]}